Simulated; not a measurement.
{"formula": "Ca5Se4S", "space_group": "Immm", "property": "orbital make-up of the electronic states", "method": {"name": "r²SCAN+rVV10, with Löwdin's projections of the states", "program": "our DFT code", "known_error": "In our tests on 61 crystals, our DFT code and VASP agreed within 0.05 eV on a centre and 1 point on a share nine times in ten, but another choice of orbitals often changes a share by 10 to 60% of itself, and typically moves a centre by 0.1 eV, or by 0.3 for an early metal's d and 0.7 for a metal's p."}, "notes": ["Our DFT code projects the states on free atoms' orbitals, made orthogonal by Löwdin's method, and our own script averages over energy, so counts and shares are approximate.", "A shell's centre is the mean energy of the middle 80% of its filled states, over all its element's atoms, and its marks are the means around their 10% and 90% points. Its count includes its share of the bonds, so a formally empty shell has one too.", "Energies are from the valence-band top, and states are counted down to −17 eV. A shell may have gaps between its marks, so its centre is a mean and needn't be a level. Weight in a distant band can pull a mark far out, and the centre too.", "The shares of the highest filled and the lowest empty state are means over any states that are degenerate with them. Those within 0.3 eV can differ, since a flatter band nearby can outweigh that state.", "The rest of the states lies in shells that aren't named, such as most elements' outer s, or in no orbital, as between the atoms. Most metals' empty p shells aren't projected on, so their neighbours' counts and shares take in part of that weight.", "The empty d shell of Ca is projected on for the shares, and not for the counts.", "The d shell of Ca is wide enough to take in part of the neighbours' states, so its weight in the filled states can be too high.", "These states are calculated without spin–orbit coupling, which would split Se 4p.", "The remaining notes are on the crystal's structure and ground state.", "The gap in r²SCAN+rVV10 is typically 20 to 30% too narrow, by our tests."], "structure": {"cell": {"a": 4.141, "b": 5.866, "c": 20.731}, "sites": [["Ca", "2a", 0, 0, 0], ["Ca", "4i", 0, 0, 0.2008], ["Ca", "4i", 0, 0, 0.4041], ["Se", "4j", 0.5, 0, 0.0995], ["Se", "4j", 0.5, 0, 0.3017], ["S", "2d", 0.5, 0, 0.5]], "relaxed_in": "r²SCAN+rVV10", "starting_structure": "a calculated one from the Alexandria database"}, "values": {"filled_shells": {"Se 4p": {"electrons_per_atom": 5.4, "centre_eV": -1.53, "lower_mark_eV": -2.7, "upper_mark_eV": -0.7}, "S 3p": {"electrons_per_atom": 5.4, "centre_eV": -1.75, "lower_mark_eV": -2.7, "upper_mark_eV": -1.0}}, "shares_within_0.3_eV_of_the_valence_band_top_percent": {"Se 4p": 83, "S 3p": 11, "Ca 3d": 4, "the rest": 1}, "shares_within_0.3_eV_of_the_conduction_band_bottom_percent": {"Ca 3d": 92, "Se 4p": 1, "the rest": 6}, "shares_of_the_highest_filled_state_percent": {"Se 4p": 89, "S 3p": 9, "Ca 3d": 1, "the rest": 1}, "shares_of_the_lowest_empty_state_percent": {"Ca 3d": 94, "the rest": 6}}, "ground_state": {"method": "r²SCAN+rVV10", "program": "our DFT code", "energy_above_hull_meV_per_atom": 6, "magnetic_order": "none"}, "run_times": {"this_property": ["Our DFT code, r²SCAN+rVV10 single point with density of states, 2 runs (10 atoms, 6×6×6 k-mesh, 14×14×14 k-mesh for the density of states): 42 to 43 s each on 16 vCPUs (AMD EPYC).", "Of these, the runs added for the analysis of the shells (methods run: r²SCAN+rVV10) used 11 vCPU-minutes.", "Of these, the runs added for the analysis of the band edges (methods run: r²SCAN+rVV10) used 11 vCPU-minutes.", "A calculation may also rest on runs that weren't added for it."]}}